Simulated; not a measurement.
{"formula": "TiCoAs", "space_group": "Pnma", "property": "dilute substitutional solute", "of": {"solute": "Mn"}, "method": {"name": "r²SCAN supercell, relaxed in a fixed cell and corrected for its strain", "program": "dft", "known_error": "In pure non-magnetic metals, plain r²SCAN missed 22 measured heats of solution by 0.13 eV on average and up to 0.5, 32 changes of volume by 0.6 Å³ and up to 3.8, with transition metals' the worst, and 18 bindings with a vacancy by 0.07 eV and up to 0.2, and all three heats at saturation were 0.3 to 0.7 eV too high; no compound was checked."}, "notes": ["One atom of Mn took the place of one of Ti or Co or As in a supercell of 48 atoms that repeats every 9.3 Å, and the atoms were relaxed in the fixed cell. Each of three unlike sites was calculated.", "The remaining notes are on the crystal's structure and ground state.", "r²SCAN puts the magnetic metals Cr, Fe and Co too low in energy beside many of their compounds, so one that has been made can seem unstable, most of all where that element is among its competing phases."], "structure": {"cell": {"a": 6.2, "b": 3.679, "c": 6.989}, "sites": [["Ti", "4c", 0.0242, 0.25, 0.1846], ["Co", "4c", 0.1362, 0.25, 0.5623], ["As", "4c", 0.2614, 0.25, 0.8803]], "relaxed_in": "r²SCAN", "starting_structure": "a calculated one from the Materials Cloud three-dimensional crystals database, as copied in the data set Massive Atomic Diversity"}, "values": {"replaces": "Ti", "heat_of_solution_from_its_element_eV": -0.17, "chemical_potential_of_the_replaced_atom_for_that_heat_from_its_element_eV": -1.88, "heat_of_solution_at_saturation_eV": 0.41, "change_of_volume_Å3_per_solute_atom": 1.2, "solute_moment_μB": 3.7}, "ground_state": {"method": "r²SCAN", "program": "dft", "energy_above_hull_meV_per_atom": 95, "magnetic_order": "none"}, "notes_on_the_results": {"notes": ["Its heat of solution on Ti is −0.17 eV, counted from antiferromagnetic δ-Mn (space group Im-3m, lower in r²SCAN than its usual form), so dissolving it gives off heat. That is for the growth of the host that favours the solute most, with a chemical potential, counted from the element at 0 K, of −1.88 eV for Ti, in equilibrium with elemental Co and solid CoAs₂ from the Materials Project. The heat would be 0.28 eV on Co and 1.24 eV on As, in the growth that favours each. So those differences needn't be site preferences. The Mn prefers the site of Ti to that of Co by 0.62 eV where the host is grown poorest in Ti, the site of Ti to that of Co by 0.36 eV where it is poorest in Co, and the site of Co to that of Ti by 0.44 eV where it is poorest in As. At saturation the heat on Ti is 0.41 eV, with chemical potentials, counted from the elements at 0 K, of −0.31 eV for Mn and −1.60 eV for Ti, in equilibrium with solid MnCoAs (structure by analogy). That heat depends on how stable solid MnCoAs really is, for which only a predicted structure was used. The higher the heat at saturation, the less dissolves.", "With the Mn on Ti, relaxing moves the nearest atoms: 5 As by under 0.01 Å; 6 Co by 0.01 Å outwards on average. The Mn ends 0.03 Å off the site, and as nearest neighbours has 5 As at 2.56 to 2.65 Å and 6 Co at 2.76 to 2.94 Å. By the cell's stress and the host's bulk modulus, each atom of Mn would swell the crystal by 1.2 Å³, or 9% of a mean atom's volume. The Mn has a moment of 3.69 μB. A real solute's may fluctuate or be screened, which this calculation can't show, and its size and heat depend on it. The cell has a net moment of 4.93 μB, along the solute's. The host's largest moments, up to 0.55 μB, are on 3 Co at 2.7 Å and 2 Co at 2.9 Å from the solute's site.", "On Co the Mn would change the volume by +3.8 Å³, has a moment of 2.60 μB, and has 4 As at 2.37 to 2.43 Å, 2 Co at 2.66 Å and 3 Ti at 2.76 Å. On As it would change the volume by +2.7 Å³, has a moment of 2.85 μB, and has 4 Co at 2.33 to 2.37 Å and 5 Ti at 2.54 to 2.62 Å.", "No site between the atoms was calculated. Each cell was relaxed again after the Mn had been pushed 0.3 Å off its place, so that no symmetry could hold it. That gained no more than 0.02 eV. A lower form may still have been missed. Zero-point motion and the entropy of vibrations are left out.", "The remaining notes are on the crystal's structure and ground state.", "The crystal lies 95 meV per atom above another structure of this formula, one built by analogy with a form of TiCoSb, in space group F-43m."]}, "run_times": {"this_property": ["Choice of a supercell: 2 s on 16 vCPUs (AMD EPYC).", "r²SCAN single point, 9 runs: from 7 s (12 atoms, 864 k-points) to 18 min (48 atoms, 6×6×6 k-mesh, spin-polarised) on 16 vCPUs, summing to 48 min.", "r²SCAN relaxation in a fixed cell, 12 runs (48 atoms, 3×3×3 k-mesh): from 28 s (4 steps) to 4.4 min (spin-polarised, 5 steps) on 16 vCPUs, summing to 28 min.", "Together these used 20 vCPU-hours.", "Its runs, timed or not, include those on the perfect crystal, but not any shared ones behind its elements' energies and its competing phases."]}}